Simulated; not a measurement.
{"formula": "Be2SiO4", "space_group": "R-3", "property": "elastic stiffness", "method": {"name": "r²SCAN, from the stresses under strains of about 1% with the atoms relaxed, at 0 K", "program": "dft", "known_error": "In our tests of r²SCAN on semiconductors and insulators without moments, the bulk modulus was typically 6% from the measured one (167 crystals), and the shear modulus 4%, mostly too high (57)."}, "notes": ["The constants are the independent ones, in Voigt's notation, with x along a and y in the plane of a and b.", "The first three moduli are a polycrystal's, as Hill's means of Reuss's and Voigt's bounds, and they give the sound speeds and the Debye temperature. The hydrostatic bulk modulus is a single crystal's, in the limit of zero pressure. The minimum conductivity is Cahill's estimate of what vibrations alone would carry in the same solid fully disordered, at high temperature, and isn't the crystal's.", "An elastically stable crystal can still have unstable vibrations.", "The remaining notes are on the crystal's structure and ground state.", "The gap in r²SCAN is typically 20 to 30% too narrow, by our tests."], "values": {"bulk_modulus_GPa": 191, "shear_modulus_GPa": 104, "young_modulus_GPa": 264, "poisson_ratio": 0.27, "elastically_stable": true, "elastic_constants_GPa": {"C11": 334, "C12": 141, "C13": 91.0, "C33": 403, "C44": 91.6, "C14": 0.3, "C15": 0.0}, "density_g_per_cm3": 2.97, "hydrostatic_bulk_modulus_GPa": 191, "bulk_modulus_bounds_GPa": [191, 191], "shear_modulus_bounds_GPa": [102, 106], "universal_anisotropy_index": 0.19, "bulk_over_shear_modulus": 1.83, "young_moduli_along_x_y_z_GPa": [268, 268, 368], "linear_compressibilities_along_x_y_z_per_TPa": [1.79, 1.79, 1.67], "longitudinal_sound_speed_km_per_s": 10.5, "transverse_sound_speed_km_per_s": 5.92, "mean_sound_speed_km_per_s": 6.58, "debye_temperature_K": 950, "minimum_lattice_thermal_conductivity_W_per_m_K": 2.9}, "measured": ["The measured bulk modulus is 212.8 GPa (quoted by Singh et al., ChemPhysChem, 2024).", "The measured isotropic shear modulus is 98.9 GPa (quoted by Singh et al., ChemPhysChem, 2024).", "The measured longitudinal speed of sound is 10.79 km/s (quoted by Singh et al., ChemPhysChem, 2024).", "The measured Debye temperature is 939 K, from the low-temperature heat capacity (assessed by Robie, USGS Open-File Report 88-663, 1988).", "The measured elastic constants are C₁₁ = 341.9 GPa, C₁₂ = 148 GPa, C₁₃ = 136 GPa, C₃₃ = 391 GPa and C₄₄ = 91.4 GPa, at room temperature (quoted by Singh et al., ChemPhysChem, 2024).", "Crystals usually soften as they warm, so a modulus that is measured at room temperature tends to lie below the true one at 0 K.", "Measured: C11 341.9 GPa (phenacite, single crystal, 298 K).", "Measured: C12 148 GPa (phenacite, single crystal, 298 K).", "Measured: C13 136 GPa (phenacite, single crystal, 298 K).", "Measured: C33 391 GPa (phenacite, single crystal, 298 K).", "Measured: C44 91.4 GPa (phenacite, single crystal, 298 K).", "Measured: Debye temperature 933 K (single crystal, from elastic constants, mean sound speed from measured single-crystal elastic constants).", "Measured: bulk modulus 208.6 GPa (phenakite, 298 K).", "Measured: density 3 g/cm³ (phenakite, natural, approximate).", "Measured: density 2.96 g/cm³ (phenacite, from X-ray cell).", "Measured: density 2.99 g/cm³.", "Measured: mean speed of sound 6.473 km/s (measured elastic constants).", "Measured: shear modulus 98.9 GPa (phenacite, single crystal, 298 K, isotropic average).", "Measured: transverse speed of sound 5.74 km/s (isotropic average of measured elastic constants)."], "structure": {"cell": {"a": 12.465, "c": 8.241}, "sites": [["Be", "18f", 0.0156, 0.21, 0.4156], ["Be", "18f", 0.0174, 0.2117, 0.0844], ["Si", "18f", 0.0159, 0.2115, 0.7499], ["O", "18f", 0, 0.6671, 0.5834], ["O", "18f", 0.0868, 0.2089, 0.5847], ["O", "18f", 0.0881, 0.2095, 0.2498], ["O", "18f", 0.0877, 0.2098, 0.9152]], "relaxed_in": "r²SCAN", "starting_structure": "a measured one from the Crystallography Open Database"}, "ground_state": {"method": "r²SCAN", "program": "dft", "energy_above_hull_meV_per_atom": 0, "magnetic_order": "none"}, "run_times": {"this_property": ["r²SCAN relaxation in a fixed cell for the elastic constants, 5 runs (42 atoms, 4×4×4 k-mesh): from 8 s (3 steps) to 25 s (4 steps) on 16 vCPUs (AMD EPYC), summing to 98 s."]}}